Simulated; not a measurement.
{"formula": "WMnRuGa", "space_group": "F-43m", "property": "Mössbauer parameters", "of": {"nucleus": "99Ru"}, "method": {"name": "r²SCAN", "program": "dft", "known_error": "In our tests its isomer shifts missed 11 measured ones by 0.06 mm/s on average, of a range of 1.9."}, "notes": ["The parameters are for atoms at rest. Velocities are for the γ ray of 89.4 keV.", "The isomer shift is against Ru metal, from the density at the nucleus by a straight line that is fitted to the measured shifts of 11 sites. Four of those are complex ions, which we calculated in salts of our own choice.", "The values leave out spin–orbit coupling."], "structure": {"cell": {"a": 5.985}, "sites": [["W", "4a", 0, 0, 0], ["Mn", "4c", 0.25, 0.25, 0.25], ["Ru", "4d", 0.75, 0.75, 0.75], ["Ga", "4b", 0.5, 0.5, 0.5]], "relaxed_in": "r²SCAN", "starting_structure": "a calculated one from the Open Quantum Materials Database"}, "values": {"sites": {"Ru": {"isomer_shift_mm_per_s": -0.19, "quadrupole_coupling_mm_per_s": 0}}}, "ground_state": {"method": "r²SCAN", "program": "dft", "energy_above_hull_meV_per_atom": 166, "magnetic_order": "none"}, "notes_on_the_results": {"notes": ["By Löwdin's projections, Ru's d orbitals hold 7.40 electrons. These counts move charge from anions to cations, so they compare only between sites with like neighbours, and to about 0.03 electron."]}, "run_times": {"this_property": ["r²SCAN single point with electric field gradients, 2 runs (4 atoms): 28 s (19×19×19 k-mesh) and 59 s (26×26×26 k-mesh) on 4 vCPUs (Intel Xeon).", "r²SCAN single point (4 atoms, 16×16×16 k-mesh): 21 s on 4 vCPUs (Intel Xeon).", "Together these used 7.2 vCPU-minutes."]}}